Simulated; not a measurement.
{"formula": "YMgSn3", "space_group": "Pbcm", "property": "electric field gradients and quadrupole couplings", "method": {"name": "r²SCAN", "program": "dft", "known_error": "In our tests on 74 crystals, 83 quadrupole couplings of various elements lay typically 10% from the measured ones, and within 25% four times in five, though small ones can be far off."}, "notes": ["The gradients are for atoms at rest. Vzz is the tensor's principal value of largest size. A coupling is the size of eQVzz/h, for the isotope's tabulated quadrupole moment Q (Stone, IAEA, INDC(NDS)-0833, 2021). A site's number counts its element's sites in the structure's order.", "Spin–orbit coupling is left out, which can move the gradients at and beside Sn. In our tests it moved some heavy elements' by next to nothing, and Bi's in Bi₂Se₃ by over half."], "caution": "Some of these results are doubtful; see the notes after them.", "values": {"sites": {"Y": {"Vzz_1e21_V_per_m2": 1.12, "asymmetry": 0.48}, "Mg": {"Vzz_1e21_V_per_m2": 0.91, "asymmetry": 0.26, "Vzz_axis": "at 62° to its shortest bond (to Sn)", "isotope": "25Mg", "quadrupole_coupling_size_MHz": 4.38, "highest_NQR_line_MHz": 1.3}, "Sn1": {"Vzz_1e21_V_per_m2": -11.8, "asymmetry": 0.11}, "Sn2": {"Vzz_1e21_V_per_m2": 25.2, "asymmetry": 0.04}, "Sn3": {"Vzz_1e21_V_per_m2": -13.9, "asymmetry": 0.23}}}, "structure": {"cell": {"a": 13.186, "b": 6.146, "c": 6.273}, "sites": [["Y", "4d", 0.1878, 0.0036, 0.25], ["Mg", "4c", 0.3892, 0.25, 0], ["Sn", "4c", 1.0004, 0.25, 0], ["Sn", "4d", 0.2339, 0.5047, 0.25], ["Sn", "4d", 0.4155, 0.7987, 0.25]], "relaxed_in": "r²SCAN", "starting_structure": "a calculated one from the Alexandria database"}, "ground_state": {"method": "r²SCAN", "program": "dft", "energy_above_hull_meV_per_atom": 74, "magnetic_order": "none"}, "notes_on_the_results": {"notes": ["At Y, Sn1, Sn2 and Sn3, a coarser mesh of k-points may change the gradient by up to a quarter, or by 0.04 × 10²¹ V/m² where it is small."]}, "run_times": {"this_property": ["r²SCAN single point with electric field gradients, 2 runs (20 atoms): 24 s (384 k-points) and 29 s (180 k-points) on 16 vCPUs."]}}